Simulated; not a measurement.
{"formula": "DyAl3Cl12", "space_group": "P3_112", "property": "surface energy and band edges", "of": {"face": "(2 -1 -1 2)", "termination": "half a plane of Cl, with 2 Cl at 0.66 Å, half a plane of Al2Cl4 at 1.29 Å, Cl (out of 3 Cl) at 1.53 Å, 2 Cl (out of 3 Cl) at 1.94 Å, half a plane of Al2Cl4 at 2.23 Å, Cl at 2.58 Å, Cl at 2.71 Å, Cl at 2.98 Å, DyAl2Cl3 at 3.23 Å, half a plane of Cl at 3.49 Å and Cl at 3.67 Å beneath it as cut"}, "method": {"name": "r²SCAN+rVV10 on a slab", "program": "our DFT code"}, "notes": ["The cut isn't flat, but goes round some atoms.", "The cut breaks 0.6 Al–Cl (2.15 Å) and 0.6 Dy–Cl (2.86 Å) bonds per nm², for the two new faces together.", "The slab is bare and stoichiometric. A learned potential (PET-OMat) chose its cut and starting positions, from which r²SCAN+rVV10 relaxed it, with its middle held.", "The remaining notes are on the crystal's structure and ground state.", "Dy is calculated as trivalent, with its 4f electrons held in the core, so their moment and levels are left out. Its PAW file is pslibrary's, regenerated with an added f projector that was set by agreement with VASP.", "The gap in r²SCAN+rVV10 is usually too narrow, but the 4f levels that are left out, above all Pr's and Tb's, can really lie inside a wide gap, and make the real one narrower still."], "caution": "Some of these results are doubtful; see the notes after them.", "values": {"surface_energy_J_per_m2": null, "ionisation_energy_eV": null, "electron_affinity_eV": null}, "structure": {"cell": {"a": 10.331, "c": 15.305}, "sites": [["Dy", "3a", 0.1689, 0.8311, "1/3"], ["Al", "3b", 0.9286, 0.0714, "5/6"], ["Al", "6c", 0.0305, 0.4434, 0.2653], ["Cl", "6c", 0.0092, 0.1754, 0.5147], ["Cl", "6c", 0.0208, 0.4775, 0.6087], ["Cl", "6c", 0.1589, 0.3401, 0.2846], ["Cl", "6c", 0.1616, 0.5028, 0.8041], ["Cl", "6c", 0.2796, 0.1297, 0.3849], ["Cl", "6c", 0.5007, 0.1808, 0.8753]], "relaxed_in": "r²SCAN+rVV10", "starting_structure": "a measured one from the Crystallography Open Database", "slab": {"atoms": 144, "thickness_A": 12.8, "surface_cell": {"a": 17.89, "b": 18.47, "gamma": 90.0}}}, "ground_state": {"method": "r²SCAN+rVV10", "program": "our DFT code", "energy_above_hull_meV_per_atom": 39, "magnetic_order_without_4f_moments": "none"}, "notes_on_the_results": {"notes": ["More than 3.5 Å below the face, neighbouring atoms move 0.5 Å against each other as the slab relaxes, so it may no longer be a piece of this crystal. So its figures are unreliable, and none is given as a value.", "The remaining notes are on the crystal's structure and ground state.", "Its volume ends 5% smaller than in the measured structure from which it began. The calculation leaves out thermal and zero-point expansion."], "on_the_method": {"known_error": "None applies, since it gives no value."}}, "run_times": {"this_property": ["The learned potential PET-OMat, first guess at the structure, which DFT may not use (48 atoms): 19 s on 4 vCPUs (AMD EPYC).", "The learned potential PET-OMat, screening and relaxations of candidate slabs, 6 runs: from 8 s (at most 128 atoms) to 8.8 min (at most 200 atoms, 8 faces) on 16 vCPUs, summing to 26 min.", "Our DFT code, r²SCAN+rVV10 single point, 19 runs: from 13 s (48 atoms, 10 k-points) to 14 min (144 atoms, 18 k-points, cell with vacuum) on 16 vCPUs, summing to 40 min.", "Our DFT code, r²SCAN+rVV10 relaxation in a fixed cell, 6 runs (cell with vacuum): from 2.0 min (144 atoms, 4 k-points, 8 steps) to 6.1 min (96 atoms, 2 k-points, 9 steps) on 16 vCPUs, summing to 20 min.", "Our DFT code, r²SCAN+rVV10 single point with band energies, 3 runs: from 9 s (48 atoms, 2×2×2 k-mesh, bands at 1 k-point) to 9.7 min (144 atoms, 4 k-points, bands at 14 k-points, cell with vacuum) on 16 vCPUs, summing to 13 min.", "Our DFT code, HSE06 single point, 3 runs: from 94 s (48 atoms, 3 k-points) to 42 min (96 atoms, 2 k-points, cell with vacuum) on 32 vCPUs, summing to 56 min.", "Together these used 56 vCPU-hours.", "These runs were for 6 cuts of its faces together."]}}